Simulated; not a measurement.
{"series": "recombinative desorption, as the reaction changes (crystal: 4H-SiC; face: (000-1) with bilayer steps; cover of the other sites: H; site: two neighbouring atoms of a step's edge)", "what_changes": "the reaction", "about": "These values are gathered from the members' own records, and the series may have further members that aren't given here. A pair of members is compared in the methods that have both. The methods disagree on it if two put it in opposite orders, each by more than any stated margin, and it's otherwise too close to tell if one is within that margin. Signs are counted likewise. A percentage is null where the mean size is within the margin. Agreement between methods doesn't show that they're right.", "quantities": [{"quantity": "the barrier from the lowest earlier minimum on the surface to the saddle, in eV", "methods_and_checks": [{"for": ["Br* + H* → HBr(g), at two neighbouring atoms of a step's edge (Si–Br and Si–H)", "Cl* + H* → HCl(g), at two neighbouring atoms of a step's edge (Si–Cl and Si–H)", "F* + H* → HF(g), at two neighbouring atoms of a step's edge (Si–F and Si–H)", "H* + H* → H₂(g), at two neighbouring atoms of a step's edge (Si–H and Si–H)"], "about": "Plane-wave PAW DFT on slabs in the DFT code, with no zero-point terms. A learned potential proposed the structures, r²SCAN+rVV10 converged them, and any other method is a single point on those. This sort of step missed our check against measurements. Against 6 measured barriers to the desorption of H₂ from Si, Ge and diamond, and of HCl and HBr from Ge, with zero-point terms added and the lowest of our mechanisms for each, r²SCAN+rVV10 was off by 0.33 eV on average (15% of their mean size), and too high in 4. On the same structures the error was 0.34 eV (15%) in HSE06-D3(BJ), 0.43 eV (19%) in rev-vdW-DF2, 0.49 eV (21%) in RPBE. Of 8 differences over 0.3 eV between those cases, r²SCAN+rVV10 had the right sign in 8, and was off by 0.63 eV (39%) on average. Most of the references rest on desorption peaks with an assumed prefactor, and are uncertain by about 15%. The largest misses, on diamond, are each for one mechanism. RPBE has no dispersion term, so can put a state that dispersion binds, as it does a large adsorbed molecule, far too high. The methods' agreement is therefore also counted without it."}, {"for": ["CH₃* + H* → CH₄(g), at two neighbouring atoms of a step's edge (Si–CH₃ and Si–H)"], "about": "Plane-wave PAW DFT on slabs in the DFT code, with no zero-point terms. A learned potential proposed the structures, r²SCAN+rVV10 converged them, and any other method is a single point on those. This sort of step missed our check against measurements. Against 6 measured barriers to the desorption of H₂ from Si, Ge and diamond, and of HCl and HBr from Ge, with zero-point terms added and the lowest of our mechanisms for each, r²SCAN+rVV10 was off by 0.33 eV on average (15% of their mean size), and too high in 4. On the same structures the error was 0.34 eV (15%) in HSE06-D3(BJ), 0.43 eV (19%) in rev-vdW-DF2, 0.49 eV (21%) in RPBE. Of 8 differences over 0.3 eV between those cases, r²SCAN+rVV10 had the right sign in 8, and was off by 0.63 eV (39%) on average. Most of the references rest on desorption peaks with an assumed prefactor, and are uncertain by about 15%. The largest misses, on diamond, are each for one mechanism. RPBE has no dispersion term, so can put a state that dispersion binds, as it does a large adsorbed molecule, far too high. The methods' agreement is therefore also counted without it. A value “on a cluster” is a hybrid's on the slab, corrected to the named method on a cluster that is cut from it, and so isn't independent of that hybrid's."}], "members": [{"member": "Br* + H* → HBr(g), at two neighbouring atoms of a step's edge (Si–Br and Si–H)", "note": "Its own record lists a doubt. Its saddle is very loose, or another motion's.", "r²SCAN+rVV10": 3.94, "HSE06-D3(BJ)": 4.11, "rev-vdW-DF2": 3.84, "RPBE": 3.45, "ωB97M-V": 4.42}, {"member": "CH₃* + H* → CH₄(g), at two neighbouring atoms of a step's edge (Si–CH₃ and Si–H)", "note": "Its own record lists a doubt.", "r²SCAN+rVV10": 3.53, "CCSD(T) on a cluster": 3.87, "HSE06-D3(BJ)": 3.59, "rev-vdW-DF2": 3.27, "RPBE": 3.26, "ωB97M-V": 3.81}, {"member": "Cl* + H* → HCl(g), at two neighbouring atoms of a step's edge (Si–Cl and Si–H)", "note": "The path rises with no saddle."}, {"member": "F* + H* → HF(g), at two neighbouring atoms of a step's edge (Si–F and Si–H)", "note": "No saddle was found, and the barrier is unknown."}, {"member": "H* + H* → H₂(g), at two neighbouring atoms of a step's edge (Si–H and Si–H)", "note": "Its own record lists a doubt.", "r²SCAN+rVV10": 3.14, "HSE06-D3(BJ)": 3.29, "rev-vdW-DF2": 2.96, "RPBE": 2.91, "ωB97M-V": 3.66}], "agreement": {"margin": 0.03, "all methods but RPBE and CCSD(T) on a cluster": {"on_each_member's_sign": {"agree": 3, "disagree": 0}, "on_each_pair's_order": {"agree": 3, "disagree": 0}}, "all methods": {"on_each_member's_sign": {"agree": 3, "disagree": 0}, "on_each_pair's_order": {"agree": 3, "disagree": 0}}, "HSE06-D3(BJ) against r²SCAN+rVV10": {"on_each_member's_sign": {"agree": 3, "disagree": 0}, "on_each_pair's_order": {"agree": 3, "disagree": 0}, "mean_difference": 0.127, "mean_absolute_difference_as_percent_of_the_mean_size": 3.6, "mean_absolute_difference_in_changes_between_members_as_percent_of_their_mean_size": 13.8}, "rev-vdW-DF2 against r²SCAN+rVV10": {"on_each_member's_sign": {"agree": 3, "disagree": 0}, "on_each_pair's_order": {"agree": 3, "disagree": 0}, "mean_difference": -0.18, "mean_absolute_difference_as_percent_of_the_mean_size": 5.1, "mean_absolute_difference_in_changes_between_members_as_percent_of_their_mean_size": 20.0}, "ωB97M-V against r²SCAN+rVV10": {"on_each_member's_sign": {"agree": 3, "disagree": 0}, "on_each_pair's_order": {"agree": 3, "disagree": 0}, "mean_difference": 0.427, "mean_absolute_difference_as_percent_of_the_mean_size": 12.1, "mean_absolute_difference_in_changes_between_members_as_percent_of_their_mean_size": 30.0}, "RPBE against r²SCAN+rVV10": {"on_each_member's_sign": {"agree": 3, "disagree": 0}, "on_each_pair's_order": {"agree": 3, "disagree": 0}, "mean_difference": -0.33, "mean_absolute_difference_as_percent_of_the_mean_size": 9.3, "mean_absolute_difference_in_changes_between_members_as_percent_of_their_mean_size": 32.5}}}, {"quantity": "the largest rise on the whole way from the reactants to the products, any desorption included, in eV", "methods_and_checks": [{"for": ["Br* + H* → HBr(g), at two neighbouring atoms of a step's edge (Si–Br and Si–H)", "Cl* + H* → HCl(g), at two neighbouring atoms of a step's edge (Si–Cl and Si–H)", "F* + H* → HF(g), at two neighbouring atoms of a step's edge (Si–F and Si–H)", "H* + H* → H₂(g), at two neighbouring atoms of a step's edge (Si–H and Si–H)"], "about": "Plane-wave PAW DFT on slabs in the DFT code, with no zero-point terms. A learned potential proposed the structures, r²SCAN+rVV10 converged them, and any other method is a single point on those. This sort of step missed our check against measurements. Against 6 measured barriers to the desorption of H₂ from Si, Ge and diamond, and of HCl and HBr from Ge, with zero-point terms added and the lowest of our mechanisms for each, r²SCAN+rVV10 was off by 0.33 eV on average (15% of their mean size), and too high in 4. On the same structures the error was 0.34 eV (15%) in HSE06-D3(BJ), 0.43 eV (19%) in rev-vdW-DF2, 0.49 eV (21%) in RPBE. Of 8 differences over 0.3 eV between those cases, r²SCAN+rVV10 had the right sign in 8, and was off by 0.63 eV (39%) on average. Most of the references rest on desorption peaks with an assumed prefactor, and are uncertain by about 15%. The largest misses, on diamond, are each for one mechanism. RPBE has no dispersion term, so can put a state that dispersion binds, as it does a large adsorbed molecule, far too high. The methods' agreement is therefore also counted without it."}, {"for": ["CH₃* + H* → CH₄(g), at two neighbouring atoms of a step's edge (Si–CH₃ and Si–H)"], "about": "Plane-wave PAW DFT on slabs in the DFT code, with no zero-point terms. A learned potential proposed the structures, r²SCAN+rVV10 converged them, and any other method is a single point on those. This sort of step missed our check against measurements. Against 6 measured barriers to the desorption of H₂ from Si, Ge and diamond, and of HCl and HBr from Ge, with zero-point terms added and the lowest of our mechanisms for each, r²SCAN+rVV10 was off by 0.33 eV on average (15% of their mean size), and too high in 4. On the same structures the error was 0.34 eV (15%) in HSE06-D3(BJ), 0.43 eV (19%) in rev-vdW-DF2, 0.49 eV (21%) in RPBE. Of 8 differences over 0.3 eV between those cases, r²SCAN+rVV10 had the right sign in 8, and was off by 0.63 eV (39%) on average. Most of the references rest on desorption peaks with an assumed prefactor, and are uncertain by about 15%. The largest misses, on diamond, are each for one mechanism. RPBE has no dispersion term, so can put a state that dispersion binds, as it does a large adsorbed molecule, far too high. The methods' agreement is therefore also counted without it. A value “on a cluster” is a hybrid's on the slab, corrected to the named method on a cluster that is cut from it, and so isn't independent of that hybrid's."}], "members": [{"member": "Br* + H* → HBr(g), at two neighbouring atoms of a step's edge (Si–Br and Si–H)", "note": "Its own record lists a doubt. The program warned of one of its states in RPBE.", "r²SCAN+rVV10": 4.11, "HSE06-D3(BJ)": 4.35, "rev-vdW-DF2": 4.02, "RPBE": 3.45, "ωB97M-V": 4.6}, {"member": "CH₃* + H* → CH₄(g), at two neighbouring atoms of a step's edge (Si–CH₃ and Si–H)", "note": "Its own record lists a doubt.", "r²SCAN+rVV10": 3.53, "CCSD(T) on a cluster": 3.87, "HSE06-D3(BJ)": 3.59, "rev-vdW-DF2": 3.27, "RPBE": 3.26, "ωB97M-V": 3.81}, {"member": "Cl* + H* → HCl(g), at two neighbouring atoms of a step's edge (Si–Cl and Si–H)", "note": "No saddle was found. Its own record lists a doubt.", "r²SCAN+rVV10": 4.14, "HSE06-D3(BJ)": 4.32, "rev-vdW-DF2": 4.05, "RPBE": 3.45, "ωB97M-V": 4.63}, {"member": "F* + H* → HF(g), at two neighbouring atoms of a step's edge (Si–F and Si–H)", "note": "No saddle was found, and the barrier is unknown."}, {"member": "H* + H* → H₂(g), at two neighbouring atoms of a step's edge (Si–H and Si–H)", "note": "Its own record lists a doubt.", "r²SCAN+rVV10": 3.14, "HSE06-D3(BJ)": 3.32, "rev-vdW-DF2": 3.07, "RPBE": 2.91, "ωB97M-V": 3.66}], "agreement": {"margin": 0.03, "all methods but RPBE and CCSD(T) on a cluster": {"on_each_member's_sign": {"agree": 4, "disagree": 0}, "on_each_pair's_order": {"agree": 5, "disagree": 0, "too_close_to_tell": 1}}, "all methods": {"on_each_member's_sign": {"agree": 4, "disagree": 0}, "on_each_pair's_order": {"agree": 5, "disagree": 0, "too_close_to_tell": 1}}, "HSE06-D3(BJ) against r²SCAN+rVV10": {"on_each_member's_sign": {"agree": 4, "disagree": 0}, "on_each_pair's_order": {"agree": 5, "disagree": 0, "too_close_to_tell": 1}, "mean_difference": 0.165, "mean_absolute_difference_as_percent_of_the_mean_size": 4.4, "mean_absolute_difference_in_changes_between_members_as_percent_of_their_mean_size": 15.1}, "rev-vdW-DF2 against r²SCAN+rVV10": {"on_each_member's_sign": {"agree": 4, "disagree": 0}, "on_each_pair's_order": {"agree": 5, "disagree": 0, "too_close_to_tell": 1}, "mean_difference": -0.128, "mean_absolute_difference_as_percent_of_the_mean_size": 3.4, "mean_absolute_difference_in_changes_between_members_as_percent_of_their_mean_size": 15.9}, "ωB97M-V against r²SCAN+rVV10": {"on_each_member's_sign": {"agree": 4, "disagree": 0}, "on_each_pair's_order": {"agree": 5, "disagree": 0, "too_close_to_tell": 1}, "mean_difference": 0.445, "mean_absolute_difference_as_percent_of_the_mean_size": 11.9, "mean_absolute_difference_in_changes_between_members_as_percent_of_their_mean_size": 20.1}, "RPBE against r²SCAN+rVV10": {"on_each_member's_sign": {"agree": 4, "disagree": 0}, "on_each_pair's_order": {"agree": 5, "disagree": 0, "too_close_to_tell": 1}, "mean_difference": -0.462, "mean_absolute_difference_as_percent_of_the_mean_size": 12.4, "mean_absolute_difference_in_changes_between_members_as_percent_of_their_mean_size": 49.4}}}, {"quantity": "the reaction energy, in eV", "methods_and_checks": [{"for": ["Br* + H* → HBr(g), at two neighbouring atoms of a step's edge (Si–Br and Si–H)", "Cl* + H* → HCl(g), at two neighbouring atoms of a step's edge (Si–Cl and Si–H)", "F* + H* → HF(g), at two neighbouring atoms of a step's edge (Si–F and Si–H)", "H* + H* → H₂(g), at two neighbouring atoms of a step's edge (Si–H and Si–H)"], "about": "Plane-wave PAW DFT on slabs in the DFT code, with no zero-point terms. A learned potential proposed the structures, r²SCAN+rVV10 converged them, and any other method is a single point on those. This sort of step missed our check against measurements. Against 6 measured barriers to the desorption of H₂ from Si, Ge and diamond, and of HCl and HBr from Ge, with zero-point terms added and the lowest of our mechanisms for each, r²SCAN+rVV10 was off by 0.33 eV on average (15% of their mean size), and too high in 4. On the same structures the error was 0.34 eV (15%) in HSE06-D3(BJ), 0.43 eV (19%) in rev-vdW-DF2, 0.49 eV (21%) in RPBE. Of 8 differences over 0.3 eV between those cases, r²SCAN+rVV10 had the right sign in 8, and was off by 0.63 eV (39%) on average. Most of the references rest on desorption peaks with an assumed prefactor, and are uncertain by about 15%. The largest misses, on diamond, are each for one mechanism. RPBE has no dispersion term, so can put a state that dispersion binds, as it does a large adsorbed molecule, far too high. The methods' agreement is therefore also counted without it."}, {"for": ["CH₃* + H* → CH₄(g), at two neighbouring atoms of a step's edge (Si–CH₃ and Si–H)"], "about": "Plane-wave PAW DFT on slabs in the DFT code, with no zero-point terms. A learned potential proposed the structures, r²SCAN+rVV10 converged them, and any other method is a single point on those. This sort of step missed our check against measurements. Against 6 measured barriers to the desorption of H₂ from Si, Ge and diamond, and of HCl and HBr from Ge, with zero-point terms added and the lowest of our mechanisms for each, r²SCAN+rVV10 was off by 0.33 eV on average (15% of their mean size), and too high in 4. On the same structures the error was 0.34 eV (15%) in HSE06-D3(BJ), 0.43 eV (19%) in rev-vdW-DF2, 0.49 eV (21%) in RPBE. Of 8 differences over 0.3 eV between those cases, r²SCAN+rVV10 had the right sign in 8, and was off by 0.63 eV (39%) on average. Most of the references rest on desorption peaks with an assumed prefactor, and are uncertain by about 15%. The largest misses, on diamond, are each for one mechanism. RPBE has no dispersion term, so can put a state that dispersion binds, as it does a large adsorbed molecule, far too high. The methods' agreement is therefore also counted without it. A value “on a cluster” is a hybrid's on the slab, corrected to the named method on a cluster that is cut from it, and so isn't independent of that hybrid's."}], "members": [{"member": "Br* + H* → HBr(g), at two neighbouring atoms of a step's edge (Si–Br and Si–H)", "note": "Its own record lists a doubt. The program warned of one of its states in RPBE.", "r²SCAN+rVV10": 4.11, "HSE06-D3(BJ)": 4.35, "rev-vdW-DF2": 4.02, "RPBE": 3.39, "ωB97M-V": 4.6}, {"member": "CH₃* + H* → CH₄(g), at two neighbouring atoms of a step's edge (Si–CH₃ and Si–H)", "note": "Its own record lists a doubt. The program warned of one of its states in RPBE.", "r²SCAN+rVV10": 2.75, "HSE06-D3(BJ)": 2.95, "rev-vdW-DF2": 2.72, "RPBE": 2.1, "ωB97M-V": 3.28}, {"member": "Cl* + H* → HCl(g), at two neighbouring atoms of a step's edge (Si–Cl and Si–H)", "note": "Its own record lists a doubt.", "r²SCAN+rVV10": 4.14, "HSE06-D3(BJ)": 4.32, "rev-vdW-DF2": 4.05, "RPBE": 3.45, "ωB97M-V": 4.63}, {"member": "F* + H* → HF(g), at two neighbouring atoms of a step's edge (Si–F and Si–H)", "note": "Its own record lists a doubt. The program warned of one of its states in RPBE.", "r²SCAN+rVV10": 4.63, "HSE06-D3(BJ)": 4.62, "rev-vdW-DF2": 4.47, "RPBE": 4.0, "ωB97M-V": 5.06}, {"member": "H* + H* → H₂(g), at two neighbouring atoms of a step's edge (Si–H and Si–H)", "note": "Its own record lists a doubt. The program warned of one of its states in RPBE.", "r²SCAN+rVV10": 3.12, "HSE06-D3(BJ)": 3.32, "rev-vdW-DF2": 3.07, "RPBE": 2.79, "ωB97M-V": 3.63}], "agreement": {"margin": 0.03, "all methods but RPBE": {"on_each_member's_sign": {"agree": 5, "disagree": 0}, "on_each_pair's_order": {"agree": 9, "disagree": 0, "too_close_to_tell": 1}}, "all methods": {"on_each_member's_sign": {"agree": 5, "disagree": 0}, "on_each_pair's_order": {"agree": 9, "disagree": 0, "too_close_to_tell": 1}}, "HSE06-D3(BJ) against r²SCAN+rVV10": {"on_each_member's_sign": {"agree": 5, "disagree": 0}, "on_each_pair's_order": {"agree": 9, "disagree": 0, "too_close_to_tell": 1}, "mean_difference": 0.162, "mean_absolute_difference_as_percent_of_the_mean_size": 4.4, "mean_absolute_difference_in_changes_between_members_as_percent_of_their_mean_size": 10.9}, "rev-vdW-DF2 against r²SCAN+rVV10": {"on_each_member's_sign": {"agree": 5, "disagree": 0}, "on_each_pair's_order": {"agree": 9, "disagree": 0, "too_close_to_tell": 1}, "mean_difference": -0.084, "mean_absolute_difference_as_percent_of_the_mean_size": 2.2, "mean_absolute_difference_in_changes_between_members_as_percent_of_their_mean_size": 6.3}, "ωB97M-V against r²SCAN+rVV10": {"on_each_member's_sign": {"agree": 5, "disagree": 0}, "on_each_pair's_order": {"agree": 9, "disagree": 0, "too_close_to_tell": 1}, "mean_difference": 0.49, "mean_absolute_difference_as_percent_of_the_mean_size": 13.1, "mean_absolute_difference_in_changes_between_members_as_percent_of_their_mean_size": 4.6}, "RPBE against r²SCAN+rVV10": {"on_each_member's_sign": {"agree": 5, "disagree": 0}, "on_each_pair's_order": {"agree": 9, "disagree": 0, "too_close_to_tell": 1}, "mean_difference": -0.604, "mean_absolute_difference_as_percent_of_the_mean_size": 16.1, "mean_absolute_difference_in_changes_between_members_as_percent_of_their_mean_size": 17.6}}}]}